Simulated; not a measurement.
{"subject": "A step of wet etching: the Si–H bond of SiH(SiH₃)₂–H, attacked in water by NH₃, with 3 further water molecules", "context": "The cluster is a free molecule that stands for one site of silicon, with no lattice to hold it. The etchant is met in ammonia and the SC-1 clean. Clusters and etchants are crossed systematically, so this needn't be a workable etch, and one step's rate isn't a film's etch rate.", "cluster_smiles": "[SiH3][SiH:1]([SiH3])[H:2]", "etchant_smiles": "[NH3:3]", "numbered_atoms": "1 is the centre, 2 leaves it, and 3 or an atom like it attacks. Protons on N, O, S and halogens are free to move, so the names are of the starting forms.", "total_charge": 0, "method": {"search": "A learned potential (OrbMol-v2), with a correction for the solvent that we fitted to DFT, searched at random for the complexes, intermediates and saddles, with protons passing directly or by way of the other molecules. It kept only paths on which the named etchant breaks the named bond, though a water may bind the centre too, and which leave the cluster's other bonds whole. So an attack by another of the molecules, on another bond or on a capping group may be faster. Most of that search ran on a quicker network that we taught to copy the potential, which then refined the lowest. All structures are closed shells, so no path by way of radicals, or of the solid's own electrons and holes, was searched.", "structures_and_vibrations": "B3LYP-D4 in PySCF, in a C-PCM continuum of water with SMD's radii (but at least 2 Å for metals), then converged the lowest candidates, followed each saddle downhill to both its ends by relaxations in short steps, and gave the vibrations, by differences of its forces. Its basis is def2-SVP on H to F, and def2-TZVP on heavier atoms without the main groups' f functions, with diffuse functions on N, chalcogens and halogens. Every structure, vibration and energy here is from DFT or beyond. ", "energies": "Final energies are single points by PySCF, in the def2-TZVPD basis with density fitting, in SMD's continuum of water at 25 °C, with SMD18's radii for Br and I and at least 2 Å for each metal. Elements past Kr have def2's scalar-relativistic core potentials, and there is no other relativity, no spin–orbit coupling and no counterpoise correction. The second continuum is C-PCM, with 1.2 times the van der Waals radii (1.32 Å for H, and at least 2.4 Å for metals) and no surface tensions. The values in a vacuum are on the same structures. There most ions with two or more negative charges don't bind their last electrons, which only the basis holds in. CCSD(T) is a composite estimate of its basis limit in a vacuum, with ωB97M-V's solvation energy added: Hartree–Fock in quadruple zeta, MP2's correlation extrapolated from triple and quadruple zeta (both by PySCF), and Psi4's DLPNO-CCSD(T) less its local MP2 in triple zeta, with its normal cut-offs, but for a tight one on pairs and looser ones on triples. The bases are jun-cc-pV(n+d)Z for H, B to F and Al to Cl, cc-pwCVnZ for the d block, and aug-cc-pwCVnZ less its highest diffuse shell for the heavier p block, with core potentials from Cu on. The d block's outer cores and the heavier p block's d shells are correlated, and other cores are frozen. On 14 small reactions of ours, the local approximation was 0.014 eV (0.6% of their mean size) from canonical CCSD(T) on average, and at most 0.04 eV (3%), and bound every complex a little too weakly.", "charges_and_bond_orders": "Charges, Wiberg's bond orders (both in intrinsic atomic orbitals) and frontier levels are ωB97M-V's in SMD. Atoms are numbered by their lines in that point's own structure, and angles are in degrees.", "free_energies": "A free energy adds to each method's energy the zero-point and thermal terms of a rigid rotor and harmonic oscillator, with Grimme's free-rotor entropy for soft modes, at 1 mol/L. Each state is the lowest arrangement that was found for it, with no symmetry number or entropy of conformers, so values are for one bond. Changes of conformer and of hydrogen bonds, the moves of protons away from an intermediate's centre or within the reactants' and products' complexes, and a metal's uptake of water are all taken to be fast.", "barriers_and_rates": "The barrier is the largest rise in free energy along the path, from the separate reactants, their complex, or any intermediate that is reached before that rise's top. B3LYP-D4, with estimated thermal terms, judges which minima off the path are so reached. But where such a minimum seemed deep enough to raise the barrier, and its way in lay within about 30 kJ/mol of that top, ωB97M-V at 25 °C settles it for all methods. Every method's barrier is along the path that is lowest by ωB97M-V, which needn't be its own lowest. Rates are Eyring's, with no tunnelling or recrossing. The continuum is that of pure water at 25 °C at every temperature, which is a rough stand-in for a hot or concentrated bath, and its own entropy is counted in the energy. Bringing molecules together costs a gas's entropy here, so a barrier from the separate reactants probably grows too fast with temperature, by roughly 15 kJ/mol in 100 K, and these rates give no reliable activation energy."}, "known_errors": "These calculations missed their check against measurements, in every method. On 31 measured rates of molecules in water, ωB97M-V's barriers are 13 kJ/mol (17%) off on average, which is over a hundredfold in rate. It orders 49 of 53 clearly different pairs of molecules' rates rightly, but its differences are about as far off as the measured ones are large. Against 19 etch rates of Si, Ge and their compounds, each taken as one site's barrier, it's 27 kJ/mol (30%) off, and orders only 16 of 21 clear pairs rightly, so it doesn't predict selectivities. Its 22 activation energies are 30 kJ/mol (51%) too low on average. No molecule tested an oxidation, fluoride's attack on Si, or any bond of Si or Ge but Si–O, and nothing tested HfO₂, ZrO₂, a low-k film or any III–V compound but AlN. For Si–Si and Si–H bonds, ωB97M-V's barriers are 4 kJ/mol (5%) off on average against five etch rates of silicon, in baths with no oxidant. In our own tests, three new searches in place of the one, with an earlier and less thorough way of following them up, moved 102 barriers by 4 kJ/mol (6%) on average, 13 of them by over 10, and by at most 26. Converging and vibrating the structures again in a triple-zeta basis on every atom moved 21 smaller cases' barriers by 1.2 kJ/mol (1.4%) on average, and by at most 4. The forces leave out the grid's response. Adding it, on a finer grid, moved 34 structures' free energies by 0.3 kJ/mol on average (0.4% of a typical barrier), and by at most 3.", "separate_reactants": {"about": "The zero of every level is the cluster alone at 1 mol/L, and the etchant together with its waters at 1 mol/L, each in the continuum.", "cluster": {"centre": "Si2", "centre's_charge": 0.2, "centre's_neighbours": [{"atoms": "Si2–H7", "group": "H, which leaves", "length_ang": 1.489, "bond_order": 0.96, "charge": -0.11}, {"atoms": "Si2–Si1", "group": "SiH₃", "length_ang": 2.347, "bond_order": 1.01, "charge": 0.4, "angle_from_the_leaving_atom": 110}, {"atoms": "Si2–Si3", "group": "SiH₃", "length_ang": 2.348, "bond_order": 1.01, "charge": 0.4, "angle_from_the_leaving_atom": 110}, {"atoms": "Si2–H8", "group": "H", "length_ang": 1.489, "bond_order": 0.96, "charge": -0.11, "angle_from_the_leaving_atom": 108}], "highest_filled_eV": -9.796, "lowest_empty_eV": 1.121}, "etchant_with_its_waters": {"molecules": "NH₃ + 3 H₂O", "highest_filled_eV": -10.594, "imaginary_modes_counted_as_real_per_cm": ["14i"]}}, "mechanism": "direct: no adduct of the new group was found to lie on the path", "lowest_path_found": [{"point": "the reactants' complex", "molecules": "Si₃H₈ + NH₃ + 3 H₂O", "free_energy_at_25_C_kJ_per_mol": {"ωB97M-V": 28.9, "PBE0-D3(BJ)": 28.1, "r²SCAN-D4": 29.0, "LC-ωPBE-D3(BJ)": 27.5, "CCSD(T)": 31.3, "ωB97M-V in C-PCM": 36.1}, "energy_without_thermal_terms_by_ωB97M-V_kJ_per_mol": -21.2, "centre": "Si2", "centre's_charge": 0.2, "centre's_neighbours": [{"atoms": "Si2–H4", "group": "H, which leaves", "length_ang": 1.486, "bond_order": 0.96, "charge": -0.12}, {"atoms": "Si2–Si1", "group": "SiH₃", "length_ang": 2.348, "bond_order": 1.01, "charge": 0.39, "angle_from_the_leaving_atom": 110}, {"atoms": "Si2–Si3", "group": "SiH₃", "length_ang": 2.347, "bond_order": 1.01, "charge": 0.4, "angle_from_the_leaving_atom": 111}, {"atoms": "Si2–H12", "group": "H", "length_ang": 1.49, "bond_order": 0.96, "charge": -0.11, "angle_from_the_leaving_atom": 108}]}, {"point": "held point 1", "what": "No lower saddle was found for this part, in which Si2–N5 forms and Si2–H4 breaks. In its place this is the structure relaxed with Si2–H4 held apart, from which DFT falls to the bonded side when it's let go.", "force_left_on_that_bond_eV_per_ang": 0.04, "free_energy_at_25_C_kJ_per_mol": {"ωB97M-V": 163.2, "PBE0-D3(BJ)": 155.5, "r²SCAN-D4": 154.6, "LC-ωPBE-D3(BJ)": 162.8, "CCSD(T)": 178.3, "ωB97M-V in C-PCM": 167.4}, "energy_without_thermal_terms_by_ωB97M-V_kJ_per_mol": 106.2, "centre": "Si2", "centre's_charge": 0.51, "centre's_neighbours": [{"atoms": "Si2–H4", "group": "H, which leaves", "length_ang": 3.019, "bond_order": 0.04, "charge": -0.54}, {"atoms": "Si2–Si1", "group": "SiH₃", "length_ang": 2.348, "bond_order": 0.99, "charge": 0.41, "angle_from_the_leaving_atom": 84}, {"atoms": "Si2–Si3", "group": "SiH₃", "length_ang": 2.345, "bond_order": 0.99, "charge": 0.4, "angle_from_the_leaving_atom": 64}, {"atoms": "Si2–N5", "group": "NH₃", "length_ang": 1.851, "bond_order": 0.68, "charge": -0.77, "hydrogen_bonds_accepted": 0, "angle_from_the_leaving_atom": 73}, {"atoms": "Si2–H12", "group": "H", "length_ang": 1.488, "bond_order": 0.93, "charge": -0.12, "angle_from_the_leaving_atom": 167}]}, {"point": "intermediate 1", "what": "an intermediate with the bond broken and a new group on the centre", "molecules": "Si₃H₁₀N⁺ + H⁻ + 3 H₂O", "free_energy_at_25_C_kJ_per_mol": {"ωB97M-V": 155.5, "PBE0-D3(BJ)": 142.8, "r²SCAN-D4": 143.2, "LC-ωPBE-D3(BJ)": 152.6, "CCSD(T)": 165.1, "ωB97M-V in C-PCM": 163.7}, "energy_without_thermal_terms_by_ωB97M-V_kJ_per_mol": 108.5, "centre": "Si2", "centre's_charge": 0.53, "centre's_neighbours": [{"atoms": "Si2–H4", "group": "H, which leaves", "length_ang": 3.57, "bond_order": 0, "charge": -0.51}, {"atoms": "Si2–Si1", "group": "SiH₃", "length_ang": 2.347, "bond_order": 0.99, "charge": 0.41, "angle_from_the_leaving_atom": 148}, {"atoms": "Si2–Si3", "group": "SiH₃", "length_ang": 2.349, "bond_order": 0.99, "charge": 0.4, "angle_from_the_leaving_atom": 84}, {"atoms": "Si2–N5", "group": "NH₃", "length_ang": 1.828, "bond_order": 0.7, "charge": -0.8, "hydrogen_bonds_accepted": 0, "angle_from_the_leaving_atom": 40}, {"atoms": "Si2–H12", "group": "H", "length_ang": 1.482, "bond_order": 0.95, "charge": -0.1, "angle_from_the_leaving_atom": 86}]}, {"point": "saddle 1", "what": "Between the two ends of its descents, H17 moves from N5 to H4.", "unstable_mode_per_cm": "708i", "that_mode_mostly_changes": ["H4–H17", "N5–H17"], "free_energy_at_25_C_kJ_per_mol": {"ωB97M-V": 152.8, "PBE0-D3(BJ)": 139.7, "r²SCAN-D4": 138.6, "LC-ωPBE-D3(BJ)": 150.3, "CCSD(T)": 161.6, "ωB97M-V in C-PCM": 160.3}, "energy_without_thermal_terms_by_ωB97M-V_kJ_per_mol": 111.9, "note": "By ωB97M-V, with the thermal terms, it lies under a neighbouring minimum, and so is no barrier from that side.", "centre": "Si2", "centre's_charge": 0.53, "centre's_neighbours": [{"atoms": "Si2–H4", "group": "H, which leaves", "length_ang": 3.485, "bond_order": 0, "charge": -0.47}, {"atoms": "Si2–Si1", "group": "SiH₃", "length_ang": 2.348, "bond_order": 0.99, "charge": 0.41, "angle_from_the_leaving_atom": 89}, {"atoms": "Si2–Si3", "group": "SiH₃", "length_ang": 2.349, "bond_order": 0.99, "charge": 0.4, "angle_from_the_leaving_atom": 85}, {"atoms": "Si2–N5", "group": "NH₃", "length_ang": 1.817, "bond_order": 0.71, "charge": -0.82, "hydrogen_bonds_accepted": 0, "angle_from_the_leaving_atom": 40}, {"atoms": "Si2–H12", "group": "H", "length_ang": 1.485, "bond_order": 0.95, "charge": -0.11, "angle_from_the_leaving_atom": 146}], "other_changing_bonds": [{"atoms": "H4–H17", "length_ang": 1.208, "bond_order": 0.32}, {"atoms": "N5–H17", "length_ang": 1.176, "bond_order": 0.56}]}, {"point": "the products' complex", "molecules": "Si₃H₉N + H₂ + 3 H₂O", "free_energy_at_25_C_kJ_per_mol": {"PBE0-D3(BJ)": 22.2, "r²SCAN-D4": 20.5, "LC-ωPBE-D3(BJ)": 18.2, "ωB97M-V in C-PCM": 23.3}, "energy_without_thermal_terms_by_ωB97M-V_kJ_per_mol": -8.2, "centre": "Si2", "centre's_charge": 0.58, "centre's_neighbours": [{"atoms": "Si2–H4", "group": "H₂, which leaves", "length_ang": 4.43, "bond_order": 0, "charge": 0.01}, {"atoms": "Si2–Si1", "group": "SiH₃", "length_ang": 2.347, "bond_order": 0.99, "charge": 0.38}, {"atoms": "Si2–Si3", "group": "SiH₃", "length_ang": 2.348, "bond_order": 0.98, "charge": 0.37}, {"atoms": "Si2–N5", "group": "NH₂", "length_ang": 1.758, "bond_order": 0.82, "charge": -0.98, "hydrogen_bonds_accepted": 1}, {"atoms": "Si2–H12", "group": "H", "length_ang": 1.495, "bond_order": 0.91, "charge": -0.15}]}], "barrier": {"at_25_C_kJ_per_mol": {"ωB97M-V": 163.2, "PBE0-D3(BJ)": 155.5, "r²SCAN-D4": 154.6, "LC-ωPBE-D3(BJ)": 162.8, "CCSD(T)": 178.3, "ωB97M-V in C-PCM": 167.4}, "range_over_the_methods_kJ_per_mol": 23.7, "that_range_as_percent_of_ωB97M-V's_barrier": 15, "by_ωB97M-V_it_runs": "from the separate reactants to held point 1", "its_parts_by_ωB97M-V_kJ_per_mol": {"energy_in_a_vacuum": 123.3, "the_continuum": -17.1, "zero_point_energy": 0.8, "thermal_enthalpy": -4.3, "minus_T_times_entropy": 60.6}, "the_same_rise_by_the_structures'_B3LYP-D4_kJ_per_mol": 169.1}, "rates": [{"celsius": 25, "barrier_by_ωB97M-V_kJ_per_mol": 163.2, "log10_of_the_rate_per_second_with_1_mol_per_L_of_etchant": {"ωB97M-V": -15.8, "PBE0-D3(BJ)": -14.4, "r²SCAN-D4": -14.3, "LC-ωPBE-D3(BJ)": -15.7, "CCSD(T)": -18.5, "ωB97M-V in C-PCM": -16.5}, "log10_of_the_dilute_rate_constant_from_the_separate_reactants_by_ωB97M-V_L_per_mol_s": -15.8}, {"celsius": 80, "barrier_by_ωB97M-V_kJ_per_mol": 174.4, "log10_of_the_rate_per_second_with_1_mol_per_L_of_etchant": {"ωB97M-V": -12.9, "PBE0-D3(BJ)": -11.8, "r²SCAN-D4": -11.7, "LC-ωPBE-D3(BJ)": -12.9, "CCSD(T)": -15.2, "ωB97M-V in C-PCM": -13.5}}], "another_path": {"mechanism": "direct: no adduct of the new group was found to lie on the path", "points": ["the reactants' complex", {"point": "saddle 2", "what": "Between the two ends of its descents, Si2–N5 forms, Si2–H4 breaks and H19 moves from O6 to H4.", "unstable_mode_per_cm": "1013i", "that_mode_mostly_changes": ["O6–H19", "H4–H19"], "free_energy_at_25_C_kJ_per_mol": {"ωB97M-V": 165.9, "PBE0-D3(BJ)": 151.7, "r²SCAN-D4": 145.9, "LC-ωPBE-D3(BJ)": 164.4, "CCSD(T)": 179.9, "ωB97M-V in C-PCM": 169.8}, "energy_without_thermal_terms_by_ωB97M-V_kJ_per_mol": 108.3, "centre": "Si2", "centre's_charge": 0.5, "centre's_neighbours": [{"atoms": "Si2–H4", "group": "H₂, which leaves", "length_ang": 2.149, "bond_order": 0.14, "charge": -0.33}, {"atoms": "Si2–Si1", "group": "SiH₃", "length_ang": 2.334, "bond_order": 0.99, "charge": 0.41, "angle_from_the_leaving_atom": 73}, {"atoms": "Si2–Si3", "group": "SiH₃", "length_ang": 2.333, "bond_order": 0.99, "charge": 0.41, "angle_from_the_leaving_atom": 73}, {"atoms": "Si2–N5", "group": "NH₃", "length_ang": 1.865, "bond_order": 0.65, "charge": -0.76, "hydrogen_bonds_accepted": 0, "angle_from_the_leaving_atom": 79}, {"atoms": "Si2–H12", "group": "H", "length_ang": 1.505, "bond_order": 0.86, "charge": -0.17, "angle_from_the_leaving_atom": 176}], "other_changing_bonds": [{"atoms": "H4–H19", "length_ang": 1.013, "bond_order": 0.47}, {"atoms": "O6–H19", "length_ang": 1.247, "bond_order": 0.41}]}, "the products' complex"], "barrier_at_25_C_kJ_per_mol": {"ωB97M-V": 165.9, "PBE0-D3(BJ)": 151.7, "r²SCAN-D4": 145.9, "LC-ωPBE-D3(BJ)": 164.4, "CCSD(T)": 179.9, "ωB97M-V in C-PCM": 169.8}}, "net_reaction": {"about": "That bond's reaction with the neutral reagent, between separate molecules in the continuum with no explicit water, each at 1 mol/L but for water, which is pure. Against eight measured equilibria, ωB97M-V's net reactions are 28 kJ/mol (109%) too favourable for the four in which HF replaces a borate's OH, and 6 (47%) off on average for the rest.", "smiles": "N + [SiH3][SiH2][SiH3] >> N[SiH]([SiH3])[SiH3] + [H][H]", "free_energy_at_25_C_kJ_per_mol": {"ωB97M-V": -5.5, "PBE0-D3(BJ)": -1.1, "r²SCAN-D4": -6.9, "LC-ωPBE-D3(BJ)": -5.1, "CCSD(T)": -4.2, "ωB97M-V in C-PCM": -7.8}, "energy_without_thermal_terms_by_ωB97M-V_kJ_per_mol": -1.7}, "other_saddles_or_held_points": {"about": "These are the structures' own B3LYP-D4 energies, with no thermal terms, above the reactants' complex. None is on the paths above.", "list": [{"between": ["the reactants' complex", "an adduct"], "is_a_saddle": true, "energy_kJ_per_mol": 40.8, "changing_bonds_ang": ["Si–O 2.24", "N–H 1.10", "O–H 1.52"]}, {"between": ["an adduct", "a side reaction's product"], "is_a_saddle": false, "energy_kJ_per_mol": 116.7, "changing_bonds_ang": ["Si–H 3.42"]}]}, "starts_in_the_search": 9016, "doubts": ["Some of these results are doubtful; see the notes after them."], "series": ["Si–H, with H or SiH₃ on the centre, in which what changes is the number of SiH₃ groups on the centre", "MH–H with two M′H₃ groups, in which what changes is the elements M and M′", "SiH(SiH₃)₂–H with each etchant"], "structures_ang": {"the separate cluster": ["Si 0.111 -1.782 0.814", "Si -0.860 0.305 0.353", "Si 0.521 1.559 -1.073", "H 0.327 -2.533 -0.451", "H 1.427 -1.596 1.481", "H -0.759 -2.597 1.703", "H -2.189 0.105 -0.289", "H -1.071 1.049 1.626", "H -0.070 2.893 -1.359", "H 0.709 0.839 -2.360", "H 1.854 1.757 -0.445"], "the reactants' complex": ["Si 0.058 -2.644 -0.954", "Si 1.516 -1.153 0.125", "Si 2.532 0.268 -1.443", "H 0.776 -0.363 1.142", "N -2.422 -0.504 0.883", "O 0.271 2.710 0.339", "O -0.320 1.825 2.894", "O -1.464 1.165 -1.057", "H -0.744 -3.423 0.027", "H -0.875 -1.904 -1.844", "H 0.839 -3.598 -1.786", "H 2.571 -1.932 0.832", "H 3.360 1.310 -0.781", "H 1.507 0.936 -2.285", "H 3.414 -0.534 -2.333", "H -1.808 0.506 -0.372", "H -3.140 -0.006 1.415", "H -1.698 -0.775 1.554", "H 0.012 3.631 0.192", "H -0.346 2.173 -0.225", "H -0.037 0.899 2.884", "H -0.104 2.154 1.989", "H -2.854 -1.369 0.550", "H -1.046 0.628 -1.747"], "held point 1": ["Si 0.452 1.194 -2.832", "Si 0.292 1.551 -0.516", "Si -1.885 1.459 0.351", "H -1.034 -1.161 -0.517", "N 1.449 0.387 0.339", "O 0.623 -0.394 2.908", "O 1.131 -1.997 -1.174", "O -1.103 -2.122 1.728", "H -0.478 0.134 -3.286", "H 1.845 0.822 -3.193", "H 0.104 2.472 -3.507", "H 0.922 2.859 -0.191", "H -1.979 0.638 1.578", "H -2.266 2.857 0.717", "H -2.838 0.995 -0.684", "H 1.173 0.184 1.334", "H 2.407 0.759 0.361", "H 1.491 -0.539 -0.147", "H -0.034 -1.053 2.557", "H 0.090 0.275 3.364", "H 0.166 -1.743 -0.930", "H 1.306 -2.813 -0.679", "H -0.745 -3.019 1.640", "H -1.087 -1.743 0.779"], "intermediate 1": ["Si -3.422 0.380 0.359", "Si -1.298 -0.614 0.453", "Si 0.109 0.414 2.029", "H 1.772 -1.326 -1.225", "N -0.518 -0.434 -1.191", "O 0.399 2.271 -1.491", "O 1.928 -3.020 0.621", "O 2.695 0.951 -0.794", "H -3.274 1.830 0.074", "H -4.241 -0.250 -0.708", "H -4.096 0.203 1.671", "H -1.389 -2.078 0.667", "H 1.432 -0.253 2.095", "H 0.284 1.845 1.681", "H -0.562 0.311 3.351", "H -1.063 -0.858 -1.953", "H 0.502 -0.888 -1.222", "H -0.359 0.570 -1.430", "H 0.106 2.789 -0.726", "H 1.281 1.904 -1.229", "H 2.006 -2.496 1.432", "H 1.869 -2.333 -0.106", "H 2.385 0.008 -0.972", "H 3.454 1.077 -1.383"], "saddle 1": ["Si -1.768 -2.570 0.791", "Si -1.605 -0.230 0.712", "Si 0.043 0.662 2.129", "H 0.984 -0.567 -1.596", "N -1.173 0.242 -0.988", "O -0.301 3.020 -1.054", "O 2.353 -2.184 -0.214", "O 2.075 1.643 -1.093", "H -2.759 -3.043 -0.211", "H -0.452 -3.194 0.510", "H -2.220 -2.962 2.150", "H -2.924 0.388 1.007", "H 1.371 0.084 1.815", "H 0.100 2.139 1.991", "H -0.326 0.316 3.527", "H -1.848 -0.078 -1.693", "H -0.124 -0.188 -1.300", "H -1.064 1.272 -1.093", "H -0.409 3.400 -0.169", "H 0.607 2.627 -1.052", "H 3.257 -1.840 -0.264", "H 1.816 -1.539 -0.753", "H 1.707 0.739 -1.320", "H 2.662 1.864 -1.833"], "the products' complex": ["Si -1.162 -2.476 0.559", "Si -1.734 -0.202 0.662", "Si -0.455 0.905 2.291", "H -0.074 -2.109 -2.976", "N -1.412 0.549 -0.894", "O 1.764 3.356 -0.019", "O 2.887 -0.992 -0.040", "O 1.311 0.918 -1.276", "H -1.897 -3.172 -0.531", "H 0.296 -2.658 0.334", "H -1.520 -3.117 1.853", "H -3.171 -0.116 1.064", "H 0.991 0.616 2.112", "H -0.652 2.378 2.206", "H -0.866 0.450 3.646", "H -1.766 0.043 -1.709", "H 0.247 -1.587 -2.525", "H -1.717 1.522 -0.975", "H 0.933 3.573 0.429", "H 1.588 2.497 -0.468", "H 2.300 -0.337 -0.485", "H 2.307 -1.744 0.153", "H 0.327 0.744 -1.182", "H 1.475 0.961 -2.230"], "saddle 2": ["Si 1.213 2.296 0.954", "Si 0.103 1.370 -0.879", "Si 1.471 0.232 -2.389", "H 0.990 -0.268 0.194", "N -1.423 0.411 -0.400", "O 0.105 -2.062 1.240", "O -1.568 -0.325 2.381", "O -1.330 -2.419 -0.980", "H 1.191 3.788 0.954", "H 0.583 1.835 2.219", "H 2.630 1.852 0.925", "H -0.619 2.469 -1.611", "H 1.540 0.895 -3.724", "H 0.970 -1.150 -2.595", "H 2.845 0.175 -1.828", "H -1.525 0.297 0.635", "H -2.276 0.870 -0.741", "H -1.432 -0.568 -0.767", "H 0.640 -1.089 0.673", "H 0.834 -2.586 1.605", "H -0.912 -1.030 2.121", "H -1.061 0.304 2.916", "H -2.177 -2.836 -0.761", "H -0.792 -2.462 -0.141"]}, "notes_on_the_results": {"doubts": ["The highest point of the climb is held point 1, and no saddle, so the barrier is only a rough one."]}, "run_times": ["search by a learned potential (OrbMol-v2) plus a model of solvation (24 atoms): 649 s on 32 vCPUs (AMD EPYC).", "convergence of saddles, with the descents to their ends, by B3LYP-D4 in C-PCM water, in PySCF, 7 runs (24 atoms): 265 to 713 s each on 8 vCPUs (AMD EPYC, Intel Xeon).", "relaxation of the lowest candidates by B3LYP-D4 in C-PCM water, in PySCF, 4 runs (24 atoms): 95 to 1,125 s each on 8 vCPUs (AMD EPYC).", "vibrations by B3LYP-D4 in C-PCM water, in PySCF, 6 runs (24 atoms): 343 to 576 s each on 16 vCPUs (AMD EPYC, Intel Xeon).", "search by a learned potential (OrbMol-v2) plus a model of solvation, 3 runs (11 to 13 atoms): 23 to 248 s each on 16 vCPUs (AMD EPYC).", "relaxation of the lowest candidates by B3LYP-D4 in C-PCM water, in PySCF, 5 runs (2 to 13 atoms): 12 to 99 s each on 4 vCPUs (AMD EPYC, Intel Xeon).", "vibrations by B3LYP-D4 in C-PCM water, in PySCF, 5 runs (2 to 13 atoms): 4 to 251 s each on 4 vCPUs (AMD EPYC).", "search by a learned potential (OrbMol-v2) plus a model of solvation, 2 runs (2 to 4 atoms): 13 to 14 s each on 4 vCPUs (AMD EPYC).", "def2-TZVPD single points in PySCF, in four functionals in SMD water, and in ωB97M-V also in C-PCM and a vacuum, 11 runs (2 to 24 atoms): 5 to 551 s each on 4 vCPUs (AMD EPYC, Intel Xeon)."]}